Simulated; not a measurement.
{"property": "formation energy and charge levels of a defect in a 2D semiconductor or insulator", "host": "monolayer WS₂ (2H)", "formula": "WS2", "defect": "Hf on a site of W beside a vacancy on a site of S", "symbol": "Hf_W–v_S", "series": ["Atoms on a site of W, beside a vacancy on a site of S, in monolayer WS₂, with what is put in changing", "Monolayers with Hf on the site of a cation beside a vacancy on the site of an anion, with the host changing"], "method": "Plane-wave PAW DFT in our DFT code, on a free-standing monolayer that repeats only in its plane, with no symmetry and no vibrations. r²SCAN+rVV10 made 65 rough relaxations in a cell of 48 sites at one k-point, from different sites, remade bonds, random moves and net spins, and from the lowest neutral shapes among 120 relaxations in the learned potential PET-MAD and in another. r²SCAN+rVV10 relaxed the lowest few at each charge in the main cell of 108 sites at Γ, and HSE06, which has no dispersion here, relaxed the lowest few of those, and each charge's shape at the next. r²SCAN+rVV10 also tried HSE06's lowest. rev-vdW-DF2 relaxed only r²SCAN+rVV10's lowest, or failing that HSE06's. Each of these three functionals has its own lattice, which is held. Forces were brought under 0.025 eV/Å. The charges from −2 to +2 were tried. The screened hybrid is a single point on HSE06's structure. It is r²SCAN with a share of exact exchange that follows the sheet's calculated screening, from 7% at short range to 100% at long range. Spin–orbit coupling is only in the values that name it, which are single points with any moment along the normal. Each listed charge's lowest state in the main cell was tested by our DFT code's search for lower electronic states. A charged cell is corrected to a lone defect by our own form of the dielectric-slab correction (after Komsa and others, Phys. Rev. X 4, 031044), with r²SCAN+rVV10's static polarisabilities and the far atoms' potentials.", "lab_check_and_known_error": "This kind missed its lab check for levels, sites and ionisation energies, and passed it for the type of doping. The levels were measured by tunnelling in Mo and W dichalcogenides on substrates, while these sheets are free, and are themselves uncertain by 0.1 to 0.35 eV. With spin–orbit shifts added, HSE06's one-electron levels missed 21 measured depths by 0.30 eV on average (14% of the gap, against a mark of 10%), mostly by being shallower, and ordered 87% of clearly different pairs rightly. Its charge transition levels missed 12 by 0.29 eV (15%), the screened hybrid's by 0.27 (14%), and both ordered only 55% rightly. HSE06 had the measured type of doping in 24 of 26 cases, and the site, shape or spin in 10 of 14, some of them measured on thicker crystals, and two hosts' ionisation energies missed by 3% on average. Before doubtful measurements were set aside those were 25 of 29, 10 of 15 and, for three hosts, 6%. No formation energy was checked against a measurement. In r²SCAN+rVV10, and mostly in Mo and W dichalcogenides, a cell about twice as large moved formation energies and levels by 0.02 eV on average (under 1% of the mean energy or gap), though a shallow carrier's can move by 0.2. In that functional VASP repeated 49 formation energies to 0.02 eV on average (0.7% of their mean size), and 99 levels to under 0.01 eV (0.3% of the gap). In 59 cases from across this kind, a search with three times the starts found an HSE06 state that was over 0.1 eV lower (4% of a typical gap) at 10 of 195 charges, by up to 0.85 eV, though at none in a Mo or W dichalcogenide.", "definitions": "A defect counts as named while its guests stay near their sites and no other atom leaves its own by most of a bond. Other defects of the same atoms, such as swaps, weren't searched in full. Charge transition levels are thermodynamic, between the lowest shapes and spins found at each charge, and include the weakly screened energy of charging a sheet in vacuum. Of the band gaps, only the screened hybrid's and G₀W₀'s have that energy too, so a level just beyond another method's edge (a negative depth) can be inside a free sheet's gap. The screened hybrid's depths can be a few tenths of an eV too large, as its gap is mostly wider than G₀W₀'s and lacks spin–orbit coupling. A substrate or a dielectric would narrow the gap, and make donors and acceptors shallower. A carrier spreads over the cell if its mean weight on the outer half of the atoms is over 60% of that on all. A charge that is only such a carrier isn't counted, and a method that doesn't hold a charge has no value for its levels. A defect that is positive at mid-gap acts as a donor, and one that is negative as an acceptor, while a neutral one may still be a deep trap. There two charges are given where a level lies within 0.1 eV, and a neutral defect's spread carrier counts as given up. The screening length is 2π times the in-plane polarisability. One-electron levels are Kohn–Sham eigenvalues above that method's valence band, aligned by the far atoms with no charge correction. They're among the ten bands on either side of the last filled one, less those that spread over the cell. Without spin or spin–orbit coupling each holds two electrons. HSE06's solid reservoirs have r²SCAN+rVV10's cells, which are scaled to its own minimum unless they hold layers, chains or molecules. In a limit that is rich in one of the host's elements, the monolayer sets the other's, and no further compound is considered. A method in which the monolayer is unstable against its elements has no such limits. Heights count from the bent sheet, and nearest atoms are in Å from the defect's middle, with z along the normal. Moments are Hirshfeld's. A small v is a vacancy.", "notes": ["Hf_W–v_S(+1) has another spin within 0.05 eV in HSE06, so its spin is undecided.", "Hf_W–v_S(0) has another spin within 0.05 eV in HSE06, so its spin is undecided.", "In HSE06 the level to the charge +2 lies well inside the valence band, and isn't listed."], "host_values": {"lattice_constants_Å": {"HSE06": [3.159], "r²SCAN+rVV10": [3.17], "rev-vdW-DF2": [3.173]}, "bonds_in_HSE06_Å": {"W–S": [2.4]}, "band_gap_eV": {"HSE06": 2.36, "screened hybrid": 2.93, "r²SCAN+rVV10": 1.97, "rev-vdW-DF2": 1.86, "r²SCAN+rVV10 with spin–orbit coupling": 1.71, "G₀W₀ from r²SCAN, on HSE06's structure": 2.7}, "valence_band_from_the_vacuum_eV": {"HSE06": -6.11, "screened hybrid": -6.43, "r²SCAN+rVV10": -5.95, "rev-vdW-DF2": -5.93, "r²SCAN+rVV10 with spin–orbit coupling": -5.72}, "static_screening_length_in_r²SCAN+rVV10_Å": 37.7, "formation_energy_eV_per_formula_unit": {"HSE06": -2.74, "r²SCAN+rVV10": -2.55, "rev-vdW-DF2": -2.49}}, "formation_energy_when_neutral_eV": {"from hcp Hf, bcc W and α-S": {"HSE06": 2.56, "r²SCAN+rVV10": 2.38, "rev-vdW-DF2": 2.52}, "on the two limits": "They are lower bounds, since a guest's own compounds with the host's elements may form first, which can raise them by several eV.", "W-rich, with Hf from hcp Hf": {"HSE06": 1.19, "r²SCAN+rVV10": 1.1, "rev-vdW-DF2": 1.27}, "S-rich, with Hf from hcp Hf": {"HSE06": -0.19, "r²SCAN+rVV10": -0.17, "rev-vdW-DF2": 0.03}}, "energy_to_part_it_into_its_two_neutral_defects_eV": {"HSE06": 0.21, "r²SCAN+rVV10": 0.12, "rev-vdW-DF2": 0.08}, "charge_with_the_Fermi_level_at_mid_gap": {"HSE06": "-1", "screened hybrid": "-1", "r²SCAN+rVV10": "-1", "rev-vdW-DF2": "-1"}, "charges_stable_within_the_gap": {"HSE06": [0, -1, -2], "screened hybrid": [1, 0, -1, -2]}, "charge_transition_levels": [{"transition": "(+1/0)", "caution": "Some of these results are doubtful; see the notes after them.", "from_the_vacuum_eV": {"HSE06": -6.26, "screened hybrid": -6.26, "r²SCAN+rVV10": -6.17, "rev-vdW-DF2": -6.16}, "above_the_valence_band_eV": {"HSE06": -0.15, "screened hybrid": 0.17, "r²SCAN+rVV10": -0.22, "rev-vdW-DF2": -0.23}, "below_the_conduction_band_eV": {"HSE06": 2.51, "screened hybrid": 2.76, "r²SCAN+rVV10": 2.19, "rev-vdW-DF2": 2.1}, "notes_on_the_results": {"caution": ["The defect overlaps its images, so this value depends on the cell's size. In r²SCAN+rVV10 it moves by -0.13 eV from Γ to the zone's boundary."]}}, {"transition": "(0/-1)", "from_the_vacuum_eV": {"HSE06": -5.27, "screened hybrid": -5.29, "r²SCAN+rVV10": -5.27, "rev-vdW-DF2": -5.36, "r²SCAN+rVV10 with spin–orbit coupling": -5.23}, "above_the_valence_band_eV": {"HSE06": 0.84, "screened hybrid": 1.14, "r²SCAN+rVV10": 0.69, "rev-vdW-DF2": 0.57, "r²SCAN+rVV10 with spin–orbit coupling": 0.5}, "below_the_conduction_band_eV": {"HSE06": 1.52, "screened hybrid": 1.78, "r²SCAN+rVV10": 1.29, "rev-vdW-DF2": 1.29, "r²SCAN+rVV10 with spin–orbit coupling": 1.21}}, {"transition": "(-1/-2)", "from_the_vacuum_eV": {"HSE06": -4.29, "screened hybrid": -4.29, "r²SCAN+rVV10": -4.25, "rev-vdW-DF2": -4.31, "r²SCAN+rVV10 with spin–orbit coupling": -4.23}, "above_the_valence_band_eV": {"HSE06": 1.83, "screened hybrid": 2.14, "r²SCAN+rVV10": 1.7, "rev-vdW-DF2": 1.62, "r²SCAN+rVV10 with spin–orbit coupling": 1.49}, "below_the_conduction_band_eV": {"HSE06": 0.53, "screened hybrid": 0.79, "r²SCAN+rVV10": 0.27, "rev-vdW-DF2": 0.24, "r²SCAN+rVV10 with spin–orbit coupling": 0.22}}], "agreement_of_the_methods": "HSE06, r²SCAN+rVV10 and rev-vdW-DF2 agree on the sign of the formation energy from the elements, and span 0.18 eV, or 7% of the largest. HSE06, screened hybrid, r²SCAN+rVV10 and rev-vdW-DF2 agree on its charge at mid-gap. From the vacuum, the 4 functionals' (+1/0) levels span 0.10 eV, or 4% of HSE06's gap. From the vacuum, the 4 functionals' (0/-1) levels span 0.09 eV, or 4% of HSE06's gap. From the vacuum, the 4 functionals' (-1/-2) levels span 0.06 eV, or 3% of HSE06's gap.", "states": [{"charge": 1, "method": "HSE06", "net_spin_μB": 3, "structure": "One Hf lies on a site of W, with 5 S at 2.46 (×2), 2.49 (×2) and 2.50 Å and 6 W at 3.16, 3.18, 3.24 (×2) and 3.25 (×2) Å. A site of S is empty, and around it W–W is 3.19 Å, against 3.16 Å in the perfect sheet. The two sites are 2.40 Å apart.", "largest_moments_μB": ["W 0.60", "Hf 0.36", "W 0.30", "W 0.27", "W 0.25", "W 0.18", "S 0.15"], "Bader_charges_e": ["Hf +1.92"], "one_electron_levels_in_the_gap_eV": {"HSE06": ["1.50: up, empty, 66% on W, 30% on S", "2.11: up, empty, 55% on W, 35% on S, 10% on Hf", "0.40: down, empty, 62% on W, 31% on S, 7% on Hf", "0.64: down, empty, 58% on W, 33% on S, 8% on Hf", "0.79: down, empty, 48% on W, 37% on S, 15% on Hf", "2.05: down, empty, 67% on W, 30% on S"]}, "charge_correction_eV": 0.76, "nearest_atoms": ["Hf 0.01 -0.90 -0.09", "S -1.66 -1.84 1.52", "S 1.63 -1.85 1.54", "S -0.01 1.01 -1.65", "S 1.64 -1.91 -1.63", "S -1.67 -1.90 -1.62", "W 1.59 1.87 -0.12", "W -1.60 1.92 -0.15", "S -3.08 0.91 1.46", "S 3.08 0.92 1.50", "S -1.56 3.61 1.50", "S 1.54 3.61 1.50", "W 3.17 -0.90 -0.05", "W 1.63 -3.70 -0.01", "W -3.23 -0.94 -0.06", "W -1.65 -3.70 -0.02"], "next_states_found": [{"higher_by_eV": {"HSE06": 0.01}, "net_spin_μB": 1, "structure": "One Hf lies 0.05 Å along the normal and 0.05 Å sideways from a site of W, with 5 S at 2.46 (×2), 2.49 (×2) and 2.51 Å and 6 W at 3.15, 3.17, 3.24 (×3) and 3.27 Å. A site of S is empty, and around it W–W is 3.20 Å, against 3.16 Å in the perfect sheet. The two sites are 2.40 Å apart."}]}, {"charge": 0, "method": "HSE06", "net_spin_μB": 2, "structure": "One Hf lies on a site of W, with 5 S at 2.45 and 2.49 (×4) Å and 6 W at 3.18 (×4) and 3.26 (×2) Å. A site of S is empty, and around it W–W is 3.19 Å, against 3.16 Å in the perfect sheet. The two sites are 2.40 Å apart.", "largest_moments_μB": ["W 0.33", "W 0.33", "Hf 0.29", "W 0.26", "W 0.26", "S 0.14"], "Bader_charges_e": ["Hf +1.90"], "one_electron_levels_in_the_gap_eV": {"HSE06": ["0.04: up, filled, 56% on W, 38% on S, 6% on Hf", "1.69: up, empty, 67% on W, 30% on S", "0.73: down, empty, 56% on W, 35% on S, 9% on Hf", "0.87: down, empty, 51% on W, 35% on S, 14% on Hf", "2.15: down, empty, 67% on W, 30% on S"], "r²SCAN+rVV10 with spin–orbit coupling": ["0.02: filled", "0.21: empty", "0.29: empty", "1.20: empty", "1.46: empty"]}, "nearest_atoms": ["Hf 0.00 -0.89 -0.09", "S 1.63 -1.85 1.53", "S -1.64 -1.85 1.53", "S 0.00 0.99 -1.66", "S 1.65 -1.92 -1.63", "S -1.65 -1.92 -1.63", "W 1.60 1.85 -0.13", "W -1.59 1.85 -0.14", "S 3.08 0.91 1.49", "S -3.08 0.91 1.48", "S -1.55 3.59 1.49", "S 1.55 3.59 1.49", "W 3.18 -0.91 -0.05", "W -3.18 -0.91 -0.06", "W 1.64 -3.70 -0.02", "W -1.64 -3.70 -0.02"], "next_states_found": [{"higher_by_eV": {"HSE06": 0.02}, "net_spin_μB": 0, "structure": "One Hf lies 0.05 Å along the normal and 0.05 Å sideways from a site of W, with 5 S at 2.44, 2.48 (×2) and 2.50 (×2) Å and 6 W at 3.17 (×4) and 3.26 (×2) Å. A site of S is empty, and around it W–W is 3.19 Å, against 3.16 Å in the perfect sheet. The two sites are 2.40 Å apart. Its moments are opposed (a broken-symmetry state), so this isn't a true gap between multiplets."}, {"higher_by_eV": {"HSE06": 0.1}, "net_spin_μB": 0, "structure": "One Hf lies 0.18 Å sideways from a site of W, with 5 S at 2.46 and 2.52 (×4) Å and 6 W at 3.02 (×2), 3.19 (×2) and 3.38 (×2) Å. A site of S is empty, and around it W–W is 3.08 Å, against 3.16 Å in the perfect sheet. The two sites are 2.40 Å apart."}]}, {"charge": -1, "method": "HSE06", "net_spin_μB": 1, "structure": "One Hf lies 0.13 Å sideways from a site of W, with 5 S at 2.47 and 2.50 (×4) Å and 6 W at 3.04 (×2), 3.18 (×2) and 3.32 (×2) Å. A site of S is empty, and around it W–W is 3.05 Å, against 3.16 Å in the perfect sheet. The two sites are 2.40 Å apart.", "largest_moments_μB": ["W 0.26", "W 0.26", "Hf 0.11"], "Bader_charges_e": ["Hf +1.88"], "one_electron_levels_in_the_gap_eV": {"HSE06": ["0.12: up, filled, 57% on W, 32% on S, 11% on Hf", "0.22: up, filled, 49% on W, 41% on S, 10% on Hf", "2.31: up, empty, 71% on W, 26% on S", "0.13: down, filled, 60% on W, 32% on S, 8% on Hf", "0.19 (×2): down, filled, 60% on W, 32% on S, 8% on Hf", "0.93: down, empty, 52% on W, 38% on S, 10% on Hf", "2.34: down, empty, 69% on W, 28% on S"], "r²SCAN+rVV10 with spin–orbit coupling": ["0.08: filled", "0.14: filled", "0.38: empty", "1.65 (×2): empty"]}, "charge_correction_eV": 0.8, "nearest_atoms": ["Hf 0.00 -0.85 -0.08", "S 1.63 -1.89 1.52", "S -1.63 -1.89 1.52", "S 0.00 0.94 -1.79", "W -1.53 1.79 -0.15", "W 1.53 1.79 -0.15", "S -1.64 -1.95 -1.62", "S 1.64 -1.95 -1.62", "S -3.05 0.87 1.47", "S 3.05 0.87 1.47", "S -1.52 3.53 1.47", "S 1.52 3.53 1.47", "W 3.17 -0.96 -0.05", "W -3.17 -0.96 -0.05", "W 1.64 -3.74 -0.01", "W -1.64 -3.74 -0.01"]}, {"charge": -2, "method": "HSE06", "net_spin_μB": 0, "structure": "One Hf lies 0.07 Å sideways from a site of W, with 5 S at 2.49 Å and 6 W at 3.09 (×2), 3.17 (×2) and 3.24 (×2) Å. A site of S is empty, and around it W–W is 3.02 Å, against 3.16 Å in the perfect sheet. The two sites are 2.40 Å apart.", "Bader_charges_e": ["Hf +1.88"], "one_electron_levels_in_the_gap_eV": {"HSE06": ["0.19: filled, 65% on W, 31% on S", "0.32 (×2): filled, 58% on W, 32% on S, 10% on Hf", "0.49: filled, 49% on W, 40% on S, 11% on Hf"], "r²SCAN+rVV10 with spin–orbit coupling": ["0.09 (×2): filled", "0.26 (×2): filled", "0.34 (×2): filled"]}, "charge_correction_eV": 3.18, "nearest_atoms": ["Hf 0.00 -0.88 -0.10", "S 1.61 -1.85 1.54", "S -1.61 -1.85 1.54", "W -1.51 1.81 -0.15", "W 1.51 1.81 -0.15", "S 1.64 -1.91 -1.65", "S -1.64 -1.91 -1.65", "S 0.00 0.95 -1.79", "S 3.04 0.90 1.47", "S -3.04 0.90 1.47", "S -1.52 3.56 1.48", "S 1.52 3.56 1.48", "W 3.17 -0.93 -0.06", "W -3.17 -0.93 -0.06", "W 1.59 -3.70 -0.02", "W -1.59 -3.70 -0.02"]}], "run_times": ["r²SCAN+rVV10 single point in our DFT code (48 atoms): 13 s on 4 vCPUs (AMD EPYC).", "r²SCAN+rVV10 rough relaxations of the search, up to eight in turn, in our DFT code, 15 runs (47 atoms): 46 to 1,638 s each on 4 vCPUs (AMD EPYC, Intel Xeon).", "relaxations with a learned potential, and not DFT (47 atoms): 10 s on one shared H100.", "relaxations with the learned potential PET-MAD, and not DFT (47 atoms): 73 s on 16 vCPUs (AMD EPYC).", "r²SCAN+rVV10 single point in our DFT code, 6 runs (107 to 108 atoms): 21 to 73 s each on 16 vCPUs (AMD EPYC, Intel Xeon).", "r²SCAN+rVV10 relaxation in our DFT code, 9 runs (107 atoms): 40 to 227 s each on 16 vCPUs (AMD EPYC, Intel Xeon).", "HSE06 single point in our DFT code (108 atoms): 15 s on one H200.", "HSE06 relaxation in our DFT code, 8 runs (107 atoms): 11 to 22 s each on one H200.", "HSE06 relaxation in our DFT code (107 atoms): 21 s on one H100.", "HSE06 search for a lower electronic state in our DFT code (107 atoms): 1,222 s on 32 vCPUs (Intel Xeon).", "screened hybrid single point in our DFT code (108 atoms): 20 s on one H200.", "screened hybrid single point with a search for a lower electronic state in our DFT code (107 atoms): 3,583 s on 32 vCPUs (Intel Xeon).", "rev-vdW-DF2 single point in our DFT code (108 atoms): 19 s on 16 vCPUs (AMD EPYC).", "rev-vdW-DF2 relaxation with a search for a lower electronic state in our DFT code, 5 runs (107 atoms): 53 to 442 s each on 16 vCPUs (AMD EPYC, Intel Xeon).", "HSE06 search for a lower electronic state in our DFT code, 4 runs (107 atoms): 29 to 34 s each on one H200.", "r²SCAN+rVV10 search for a lower electronic state in our DFT code, 5 runs (107 atoms): 141 to 825 s each on 16 vCPUs (AMD EPYC, Intel Xeon).", "screened hybrid single point with a search for a lower electronic state in our DFT code, 4 runs (107 atoms): 32 to 74 s each on one H200.", "r²SCAN+rVV10 spin–orbit single point in our DFT code (108 atoms): 9 s on one H200.", "r²SCAN+rVV10 spin–orbit single point with a search for a lower electronic state in our DFT code, 4 runs (107 atoms): 15 to 52 s each on one H200."]}